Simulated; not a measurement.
{"formula": "Cd2PtPuO6", "space_group": "C2/m", "property": "relaxed structure and formation energy", "method": {"name": "r²SCAN", "program": "dft", "known_error": "On compounds of Pa to Cm in our tests, with or without rVV10, it missed over 50 measured formation enthalpies by 0.07 to 0.08 eV per atom and 147 volumes by 2.2% on average."}, "notes": ["A learned potential took the relaxation's first steps, and DFT finished it. No distortion of lower symmetry was looked for, except any that an order of spins or orbitals brings, so the crystal may be unstable against one.", "The values with spin–orbit coupling rest on a further run, with no atom moved and the spins started along c. All the others leave it out. With Pa to Cm we haven't tested the coupling's effect on the formation energy against measurement, and it can differ much between functionals and between programs.", "The hull is built from a list of measured and predicted phases of these elements, in the same method. Most of those were relaxed by a learned potential and then loosely by DFT, which in a few left the potential's cell as it was.", "In our tests the cohesive energies of 22 transition metals missed by 0.4 eV per atom on average, and a compound carries its elements' errors in proportion.", "In our tests the cohesive energies of Th to Cm missed by up to 1 eV per atom.", "The density takes Pu's mass number as 244.", "A label such as O1 counts that element's sites, in the structure's order.", "The formation energy is relative to hcp Cd, fcc Pt, distorted δ-Pu (not its usual form, antiferromagnetic in r²SCAN, unlike the real metal) and O₂ molecules.", "Our list of phases has no other structure of this formula, so none was compared.", "A partly filled 5f shell has several states in r²SCAN, and a calculation can end in one that is up to 0.1 eV per atom above the lowest, with another gap and another ranking of the magnetic orders.", "The moments on plutonium are the spins alone, without the orbital moment, which opposes the spin and is usually as large or larger. The real moments on plutonium, and their order, may be quite different, or they may vanish.", "Plutonium has no stable isotope, so this crystal is radioactive.", "Its gap is called direct or indirect in the zone of the magnetic cell, which is twice as large as the crystal's primitive cell and folds its bands. r²SCAN puts the filled 5f levels of plutonium too high and the empty ones too low, so the real gap may be much wider than r²SCAN's, as it was by 1.5 to 2 eV in our tests of three dioxides.", "With spin–orbit coupling a gap in r²SCAN is usually too narrow, so it needn't be nearer the real one than the gap without.", "r²SCAN can choose the wrong magnetic order, or give one to a crystal that really has none."], "structure": {"cell": {"a": 10.704, "b": 5.639, "c": 4.937, "beta": 113.27}, "sites": [["Cd", "4i", 0.2326, 0, 0.6907], ["Pt", "2a", 0, 0, 0], ["Pu", "2d", 0, 0.5, 0.5], ["O", "4i", 0.3342, 0, 0.1698], ["O", "8j", 0.0955, 0.2342, 0.317]], "relaxed_in": "r²SCAN", "before_relaxation": {"source": "a calculated one from the Alexandria database", "space_group": "C2/m", "cell": {"a": 10.992, "b": 5.686, "c": 5.03, "beta": 114.21}, "sites": [["Cd", "4i", 0.2356, 0, 0.6899], ["Pt", "2a", 0, 0, 0], ["Pu", "2d", 0, 0.5, 0.5], ["O", "4i", 0.3339, 0, 0.1685], ["O", "8j", 0.0935, 0.2345, 0.3195]]}}, "values": {"formation_energy_eV_per_atom": -1.681, "energy_above_hull_meV_per_atom": 134, "cohesive_energy_eV_per_atom": 4.49, "band_gap_eV": 0.72, "gap_is_direct": true, "least_direct_gap_eV": 0.72, "density_g_per_cm3": 9.22, "volume_Å3_per_atom": 13.69, "magnetic_order": "antiferromagnetic", "kind_of_order_is_decided_in_this_method": true, "net_moment_μB_per_formula_unit": 0.0, "formation_energy_with_spin_orbit_eV_per_atom": -1.723, "band_gap_with_spin_orbit_eV": 0.61, "dimensions_of_bonding": 3, "is_polar": false, "nearest_neighbours_Å": {"Pu–O": 1.88, "Pt–O": 1.99, "Cd–O": 2.18}, "neighbours": {"Cd": "5 O (1 at 2.18, 2 at 2.27 and 2 at 2.39 Å)", "Pt": "4 O at 1.99 Å [PtO₄ square, angles 83 to 97°]", "Pu": "6 O (2 at 1.88 and 4 at 2.20 Å, the nearest two 180° apart) [PuO₆ octahedron, uneven bonds, angles 86 to 94°]", "O1": "1 Pu at 1.88 Å and 1 Cd at 2.18 Å", "O2": "1 Pt at 1.99 Å, 1 Pu at 2.20 Å and 2 Cd at 2.27 and 2.39 Å"}, "shortest_distances_of_other_pairs_Å": {"Cd–Pt": 3.33, "Cd–Pu": 3.35, "Cd–Cd": 3.49, "Pt–Pu": 3.75}, "lowest_mixture_of_other_formulas": [{"formula": "Cd2PtO4", "space_group": "Pbam", "share_of_atoms": 0.7, "formation_energy_eV_per_atom": -1.059, "structure_is_from": "OQMD"}, {"formula": "PuO2", "space_group": "Fm-3m", "share_of_atoms": 0.3, "formation_energy_eV_per_atom": -3.581, "structure_is_from": "the Materials Project"}], "energy_above_that_mixture_meV_per_atom": 134}, "notes_on_the_results": {"notes": ["Through its 5 O, Cd shares edges with 2 Cd, 1 Pt and 1 Pu, and corners with 2 Pt and 3 Pu. Through its 4 O, Pt shares edges with 2 Cd, and corners with 4 Cd and 4 Pu. Through its 6 O, Pu shares edges with 2 Cd, and corners with 6 Cd and 4 Pt.", "Spin–orbit coupling changes the gap by at most a third, and on average narrows the direct gaps by under a third of the least one, so the bands are taken not to be inverted by it."]}, "run_times": {"relaxation_and_ground_state": ["The learned potential PET-OMat, first guess at the structure, which DFT may not use (10 atoms): 9 s on 4 vCPUs (Intel Xeon).", "r²SCAN single point, 6 runs (10 atoms): from 16 s (135 k-points, light settings) to 32 s (144 k-points, spin-polarised, light settings) on 4 vCPUs, summing to 2.7 min.", "r²SCAN single point, 16 runs (spin-polarised): from 16 s (10 atoms, 6×6×6 k-mesh, light settings) to 2.1 min (20 atoms, 108 k-points, light settings) on 16 vCPUs, summing to 13 min.", "r²SCAN relaxation (10 atoms, 135 k-points, spin-polarised, 9 steps): 99 s on 16 vCPUs (AMD EPYC).", "r²SCAN single point with band energies, 3 runs (20 atoms, spin-polarised): from 51 s (60 k-points, bands at 11 k-points) to 87 s (160 k-points, bands at 132 k-points) on 16 vCPUs (Intel Xeon), summing to 3.7 min.", "r²SCAN+SOC single point with band energies, 2 runs (20 atoms, 60 k-points): 4.3 min (bands at 11 k-points) and 23 min (with a search for the band edges over many further k-points) on 16 vCPUs (Intel Xeon).", "Together these used 12 vCPU-hours."]}}